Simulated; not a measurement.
{"formula": "Y8Bi3Te4Se", "space_group": "R-3m", "property": "relaxed structure and formation energy", "method": {"name": "r²SCAN+rVV10", "program": "our DFT code"}, "notes": ["A learned potential took the relaxation's first steps, and DFT finished it. No distortion of lower symmetry was looked for, except any that an order of spins or orbitals brings, so the crystal may be unstable against one.", "The values with spin–orbit coupling rest on a further run, with no atom moved. All the others leave it out. In our tests on six compounds, our DFT code and VASP differed by 0.01 eV per atom on average in the coupling's effect on the formation energy.", "The hull is built from a list of measured and predicted phases of these elements, in the same method. Most of those were relaxed by a learned potential and then loosely by DFT, which in a few left the potential's cell as it was.", "In our tests the cohesive energies of 22 transition metals missed by 0.4 eV per atom on average, and a compound carries its elements' errors in proportion.", "Without spin–orbit coupling, which lowers free atoms of Tl, Pb, Bi and Po, the cohesive energy is too high.", "The states at the Fermi level are averaged over about 0.1 eV.", "A label such as Y1 counts that element's sites, in the structure's order.", "Our list of phases has no other structure of this formula, so none was compared."], "values": {"formation_energy_eV_per_atom": -1.461, "energy_above_hull_meV_per_atom": 32, "cohesive_energy_eV_per_atom": 4.91, "band_gap_eV": 0.0, "states_at_fermi_level_per_eV_per_atom": 0.36, "unenhanced_sommerfeld_coefficient_mJ_per_K2_per_mol_of_atoms": 0.84, "density_g_per_cm3": 6.87, "volume_Å3_per_atom": 29.13, "magnetic_order": "none", "formation_energy_with_spin_orbit_eV_per_atom": -1.447, "band_gap_with_spin_orbit_eV": 0.0, "states_at_fermi_level_with_spin_orbit_per_eV_per_atom": 0.36, "dimensions_of_bonding": 3, "is_polar": false, "nearest_neighbours_Å": {"Y–Se": 2.93, "Y–Bi": 3.07, "Y–Te": 3.08}, "neighbours": {"Y1": "3 Bi at 3.07 Å and 3 Te at 3.08 Å", "Y2": "1 Se at 2.93 Å, 3 Te (2 at 3.08 and 1 at 3.22 Å) and 2 Bi at 3.09 Å [YSeTe₃, with angles of 87, 90, 93 and 180°]", "Bi": "6 Y (2 at 3.07 and 4 at 3.09 Å) [octahedron, angles 84 to 96°]", "Te1": "6 Y at 3.22 Å [TeY₆ octahedron]", "Te2": "6 Y at 3.08 Å [TeY₆ octahedron, angles 85 to 95°]", "Se": "6 Y at 2.93 Å [SeY₆ octahedron]"}, "lowest_mixture_of_other_formulas": [{"formula": "Y4Bi3Te", "space_group": "I4/mmm", "share_of_atoms": 0.5, "formation_energy_eV_per_atom": -1.272, "structure_is_from": "Alexandria"}, {"formula": "YTe", "space_group": "P6_3/mmc", "share_of_atoms": 0.25, "formation_energy_eV_per_atom": -1.578, "structure_is_by_analogy": true}, {"formula": "Y2TeSe", "space_group": "P6_3/mmc", "share_of_atoms": 0.25, "formation_energy_eV_per_atom": -1.85, "structure_is_by_analogy": true}], "energy_above_that_mixture_meV_per_atom": 32}, "structure": {"cell": {"a": 8.708, "c": 21.296}, "sites": [["Y", "6c", 0, 0, 0.2498], ["Y", "18h", 0.1584, 0.8416, 0.5796], ["Bi", "9d", 0.5, 0, 0.5], ["Te", "3a", 0, 0, 0], ["Te", "9e", 0.5, 0, 0], ["Se", "3b", 0, 0, 0.5]], "relaxed_in": "r²SCAN+rVV10", "before_relaxation": {"source": "a calculated one from the Alexandria database", "space_group": "R-3m", "cell": {"a": 8.762, "c": 21.452}, "sites": [["Y", "6c", 0, 0, 0.2499], ["Y", "18h", 0.1583, 0.8417, 0.5793], ["Bi", "9d", 0.5, 0, 0.5], ["Te", "3a", 0, 0, 0], ["Te", "9e", 0.5, 0, 0], ["Se", "3b", 0, 0, 0.5]]}}, "notes_on_the_results": {"notes": ["Through its 3 Te, Y1 shares edges with 3 Y, and corners with 9 Y (Y–Te–Y 90 to 180°). Through its 3 Te and 1 Se, Y2 shares edges with 5 Y, and corners with 10 Y (Y–Se/Te–Y 90 to 180°). That count leaves out Bi.", "The formation energy is relative to hcp Y (ferromagnetic in r²SCAN+rVV10, unlike the real metal; the moments lower that metal by about 40 meV per Y atom), rhombohedral Bi, trigonal Te and trigonal Se.", "The YTe in the mixture lies 35 meV per atom below a measured form, which is in space group Fm-3m (COD 9008769).", "No lower state came from starting with parallel or opposed spins."], "on_the_method": {"known_error": "On compounds with a large volume per atom in our tests, it missed measured formation enthalpies by 0.06 eV per atom and volumes by 1.7% on average. Its competing phases and elements may have used any of our builds. Put on one zero, their energies agreed within 0.13 meV per atom in nine of ten, but about one magnetic run in fifty ended in another state."}}, "run_times": {"relaxation_and_ground_state": ["The learned potential PET-MAD, first guess at the structure, which DFT may not use (16 atoms): 12 s on 4 vCPUs (Intel Xeon).", "Our DFT code, r²SCAN+rVV10 single point, 2 runs (16 atoms): 13 s (4×4×4 k-mesh, light settings) and 19 s (3×3×3 k-mesh, spin-polarised) on 4 vCPUs (AMD EPYC).", "Our DFT code, r²SCAN+rVV10 single point, 9 runs: from 7 s (16 atoms, 4×4×4 k-mesh, spin-polarised, light settings) to 21 s (16 atoms, 8×8×8 k-mesh) on 16 vCPUs, summing to 2.1 min.", "Our DFT code, r²SCAN+rVV10 relaxation (16 atoms, 108 k-points, 5 steps): 21 s on 16 vCPUs (Intel Xeon).", "Our DFT code, r²SCAN+rVV10 single point with band energies (16 atoms, 5×5×5 k-mesh, bands at 65 k-points): 19 s on 16 vCPUs (AMD EPYC).", "Our DFT code, r²SCAN+rVV10 single point with density of states (16 atoms, 50 k-points, 400-point k-mesh for the density of states): 16 s on 16 vCPUs (AMD EPYC).", "Our DFT code, r²SCAN+rVV10+SOC single point with density of states (16 atoms, 50 k-points, 400-point k-mesh for the density of states): 46 s on 16 vCPUs (AMD EPYC).", "Together these used 65 vCPU-minutes."]}}